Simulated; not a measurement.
{"material": "amorphous LaAlO₃", "defect": "C in place of Al", "method": "These results are calculated by density functional theory, in the hybrid HSE06 unless a key names another functional. The film is modelled by 6 periodic cells, with no surface, which were chosen from 8 for a low energy and a wide gap. First the learned potential PET-MAD-S 1.6 quenched them from the melt at about 60 K/ps, with springs to keep hot anions from pairing. r²SCAN then aged each by keeping whichever of over 100 local disturbances lowered it, and r²SCAN+rVV10 relaxed it to zero stress. Plain r²SCAN then relaxed its atoms once more. Each site is a random Al atom of a cell. The film only relaxes about the defect, and isn't melted or annealed with it, so an impurity that was there during growth may be bonded otherwise. Our plane-wave PAW DFT code relaxed each charge at fixed volume and spin, first in r²SCAN (500 eV) from distorted starts and from the neighbouring charges' structures, and then in HSE06 (450 eV) from the best of those, at the k-point (¼, ¼, ¼), with Γ too for the band edges. Spin–orbit coupling and zero-point motion are left out. Charged cells have Kumagai and Oba's correction, and vertical levels that of Gake et al., both in our own code, with the film's dielectric constants from perturbation theory in r²SCAN, at Γ in one to three of its cells.", "known_error": "In our tests, mostly on vacancies, H and main-group guests in oxides and nitrides, a site's thermodynamic level in HSE06 moved by 0.05 eV in VASP at the same structures (root mean square), by 0.2 in a cell four times as large, and by 0.2 with 60% more starts, which moved a mean of six sites by 0.1. Most hardly moved, and a few by 1 eV or more. Those starts moved HSE06's vertical levels by 0.4 eV, and formation energies in both HSE06 and r²SCAN by 0.2, apart from two sites in Si₃N₄. Where we compared them, HSE06's gaps of such cells lay from about 1.5 eV under measured ones (SiO₂ and AlN) to about 1 over (Nb₂O₅), so whether a level near an edge is in a real film's gap isn't settled.", "check_against_measurements": "In HSE06, eleven vertical levels in amorphous oxides were 0.9 eV from measured absorption, photoemission and detrapping energies (root mean square), which misses our bar of 0.6, though an absorption also has the attraction that these leave out. The error in a change was 1.2 eV, against 2.1 for predicting none. HSE06's thermodynamic levels in two silicate glasses failed against redox potentials in melts: under 80% of pairs were in order, and changes were worse than predicting none. A melt compensates each charge and these cells don't, and the errors follow the defect's charge, by about 1 eV for each unit.", "definitions": "A level is the Fermi level at which two relaxed charges are equal in energy, whatever barrier lies between them. A vertical level keeps the atoms of its first charge, and has no attraction between electron and hole. Each method's edges are its own highest filled and lowest empty levels of the same cell with nothing added. They can be tail states, and they and the film's own traps can lie on the miscoordinated atoms that a fast quench leaves. U is the level at which a charge gains an electron less that at which it loses one. It is given only at sites where every carrier is on or beside the defect, and the spin on the C changes in both steps with no bond between anions made or broken, so its mean needn't be the difference of the mean levels. A carrier counts as spread if under about half of it lies in a sphere of 15 atoms' volume. So small a cell can't hold a shallow, hydrogen-like state. A state with no unpaired electron is spin-restricted. Each method has its own state of each charge, which is the lowest that it found, except that one with a spread carrier has to be 0.7 eV lower to count, and one with a carrier trapped elsewhere 0.5 eV. Charges that weren't tried can be lower, as the film itself can trap further carriers. A bond is any contact within 0.45 Å of the covalent radii's sum that no third atom bridges at over 80°. Formation energies have the Fermi level at the method's own valence edge, and exchange atoms with graphite and fcc Al. They leave out what the glass itself gained, where undoing the defect shows a gain. If the C held all the change, its formal valence would be the charge plus 3. An atom's spin or share is that in its Voronoi cell.", "charges_tried": ["+1", "0", "−1"], "site": "3 of 6", "place_angstrom": [2.46, 10.74, 2.76], "bonds_of_the_Al_that_was_there_in_r2scan": "O at 1.74, O at 1.74, O at 1.75, O at 1.76 Å", "the_host_cells_atoms_by_number_of_bonds_in_r2scan": {"Al": {"4": 19, "5": 2}, "La": {"6": 5, "7": 14, "8": 1, "9": 1}, "O": {"3": 23, "4": 38, "5": 2}}, "structure_before_relaxing_made_from_the_r2scan_host": {"lattice_angstrom": [[11.332, 0.289, -0.009], [0.288, 11.696, -0.043], [-0.014, -0.048, 11.391]], "positions_angstrom": {"Al1": [4.22, 6.89, 7.41], "Al2": [6.36, 9.76, 7.39], "Al3": [9.14, 10.61, 2.64], "Al4": [6.61, 5.69, 11.42], "Al5": [6.02, 2.15, 4.17], "Al6": [5.39, 3.03, 1.18], "Al7": [9.27, 9.07, 5.25], "Al8": [6.73, 0.78, 8.24], "Al9": [10.69, 9.24, 0.41], "Al10": [7.41, 11.11, 5.25], "Al11": [1.83, 2.21, 9.28], "Al12": [9.64, 5.77, 4.71], "Al13": [2.27, 3.76, 0.57], "Al14": [2.52, 9.67, 0.08], "Al15": [8.37, 2.14, 6.21], "Al16": [7.69, 10.4, 10.29], "Al17": [0.33, 8.42, 3.4], "Al18": [1.83, 5.72, 2.81], "Al19": [10.42, 1.6, 8.35], "Al20": [4.08, 7.48, 1.73], "La21": [7.16, 7.53, 2.71], "La22": [0.74, 7.24, 6.71], "La23": [10.28, 5.28, 1.05], "La24": [4.07, 8.84, 4.82], "La25": [1.41, 10.44, 8.62], "La26": [11.18, 1.09, 0.65], "La27": [5.16, 8.24, 10.09], "La28": [1.58, 6.44, 10.12], "La29": [5.7, 11.02, 2.06], "La30": [7.32, 6.85, 6.57], "La31": [8.86, 7.44, 9.9], "La32": [4.57, 4.0, 8.62], "La33": [3.71, 0.55, 6.22], "La34": [1.33, 3.65, 6.16], "La35": [4.19, 0.34, 10.24], "La36": [10.05, 4.83, 7.87], "La37": [11.36, 0.13, 5.2], "La38": [4.44, 5.01, 4.81], "La39": [2.5, 2.06, 3.14], "La40": [8.19, 2.7, 10.36], "La41": [8.75, 2.63, 3.09], "O42": [0.9, 5.41, 8.15], "O43": [11.14, 5.66, 5.6], "O44": [5.4, 5.62, 7.05], "O45": [6.68, 6.4, 9.81], "O46": [0.99, 8.23, 8.74], "O47": [1.59, 5.32, 1.06], "O48": [2.4, 3.65, 10.2], "O49": [7.17, 2.9, 5.22], "O50": [5.68, 11.31, 8.11], "O51": [2.44, 10.52, 6.48], "O52": [1.12, 2.66, 1.25], "O53": [5.78, 10.42, 5.69], "O54": [2.11, 4.34, 3.9], "O55": [7.66, 9.73, 2.36], "O56": [4.38, 2.38, 4.61], "O57": [1.89, 9.23, 3.41], "O58": [7.91, 9.44, 6.34], "O59": [3.21, 10.84, 1.17], "O60": [9.77, 1.91, 5.15], "O61": [5.22, 8.37, 7.45], "O62": [3.37, 9.92, 9.95], "O63": [4.96, 8.77, 2.56], "O64": [3.75, 3.53, 1.46], "O65": [8.91, 7.47, 4.58], "O66": [0.89, 0.22, 2.89], "O67": [9.0, 2.55, 7.82], "O68": [10.5, 9.46, 2.22], "O69": [1.67, 1.52, 5.32], "O70": [3.71, 6.55, 9.04], "O71": [6.22, 3.98, 11.37], "O72": [3.38, 6.54, 3.02], "O73": [3.4, 4.09, 6.66], "O74": [10.83, 7.5, 11.33], "O75": [9.23, 0.47, 2.06], "O76": [9.17, 9.74, -0.37], "O77": [10.13, 1.41, 10.04], "O78": [1.7, 0.75, 10.23], "O79": [11.07, 11.86, 7.42], "O80": [11.04, 9.12, 5.07], "O81": [8.59, 5.1, 5.97], "O82": [5.89, 6.99, 4.61], "O83": [8.08, 6.33, 0.85], "O84": [9.42, 4.93, 10.08], "O85": [7.49, 0.6, 6.64], "O86": [9.46, 3.07, 0.93], "O87": [0.76, 9.86, 11.37], "O88": [0.43, 2.48, 8.23], "O89": [7.25, 9.23, 8.97], "O90": [6.58, 0.5, 3.95], "O91": [6.18, 2.37, 8.69], "O92": [3.1, 7.04, 6.08], "O93": [3.8, 11.29, 3.76], "O94": [7.56, 0.32, 9.71], "O95": [3.06, 8.03, 0.41], "O96": [5.42, 6.73, 0.87], "O97": [9.02, 10.65, 4.44], "O98": [5.25, 1.35, 0.69], "O99": [0.45, 6.73, 3.13], "O100": [9.46, 4.92, 3.2], "O101": [3.29, 1.79, 8.36], "O102": [9.52, 7.13, 7.76], "O103": [6.15, 10.3, -0.23], "O104": [6.32, 3.06, 2.68], "C105": [2.46, 10.74, 2.76]}}, "gap_in_hse06_ev": 5.32, "gap_in_r2scan_ev": 4.25, "levels": [{"charges": "+1/0", "above_valence_edge_in_hse06_ev": 4.73, "below_conduction_edge_in_hse06_ev": 0.6, "above_valence_edge_in_r2scan_ev": 3.82}, {"charges": "0/−1", "above_valence_edge_in_hse06_ev": 3.2, "below_conduction_edge_in_hse06_ev": 2.13, "above_valence_edge_in_r2scan_ev": 2.54}, {"charges": "+1/−1", "above_valence_edge_in_hse06_ev": 3.96, "below_conduction_edge_in_hse06_ev": 1.36, "above_valence_edge_in_r2scan_ev": 3.18}], "vertical_levels": [{"from_charge": "0", "to_charge": "+1", "above_valence_edge_in_hse06_ev": 2.14, "below_conduction_edge_in_hse06_ev": 3.18}, {"from_charge": "−1", "to_charge": "0", "above_valence_edge_in_hse06_ev": 0.1, "below_conduction_edge_in_hse06_ev": 5.22}], "u_by_charge_in_hse06_ev": {"0": -1.53}, "states_in_hse06": [{"charge": "+1", "unpaired_electrons": 0, "lowest_of_the_charges_tried_at_fermi_levels": "below 3.96 eV", "formation_energy_in_r2scan_ev": 2.69, "correction_included_in_hse06_ev": 0.07, "bonds_of_the_added_C": "O at 1.26, O at 1.27, O at 1.30 Å", "unpaired_electrons_tried_in_either_method": [0], "starts": {"HSE06": 1, "r²SCAN": 7}, "largest_force_ev_per_angstrom": 0.014, "relaxed_positions_of_atoms_that_moved_over_0.15_angstrom": {"Al4": [6.7, 5.82, 11.33], "Al5": [5.88, 2.1, 4.16], "Al8": [6.63, 0.81, 8.13], "Al9": [10.81, 9.39, 0.49], "Al10": [7.41, 11.36, 5.18], "Al11": [1.64, 2.17, 9.2], "Al12": [9.54, 5.62, 4.82], "Al13": [2.19, 3.62, 0.49], "Al14": [2.68, 10.03, 0.21], "Al15": [8.21, 2.87, 6.2], "Al18": [2.06, 5.7, 2.75], "Al19": [10.14, 1.64, 8.36], "Al20": [4.24, 7.61, 1.7], "La21": [7.32, 7.51, 2.71], "La24": [4.38, 8.62, 4.81], "La25": [1.24, 10.43, 8.75], "La26": [11.04, 1.17, 0.54], "La29": [5.85, 11.02, 1.95], "La30": [7.34, 6.76, 6.81], "La31": [9.1, 7.53, 9.95], "La32": [4.34, 3.92, 8.5], "La33": [3.5, 0.49, 6.34], "La34": [1.4, 3.67, 5.87], "La35": [4.21, 0.48, 10.29], "La36": [10.26, 4.8, 8.02], "La37": [11.03, 0.33, 5.42], "La38": [4.69, 4.9, 4.76], "La39": [2.49, 1.66, 2.93], "La40": [7.8, 2.45, 10.5], "La41": [8.57, 2.64, 3.01], "O42": [1.14, 5.33, 7.97], "O45": [6.9, 6.46, 9.71], "O46": [0.82, 8.18, 8.73], "O47": [1.77, 5.25, 1.03], "O48": [2.18, 3.61, 10.12], "O49": [6.66, 3.1, 5.33], "O51": [2.09, 10.74, 6.63], "O52": [0.98, 2.65, 1.33], "O53": [5.89, 10.46, 5.56], "O54": [2.38, 4.28, 3.77], "O56": [4.26, 1.62, 4.35], "O57": [1.95, 9.14, 3.57], "O58": [7.92, 9.19, 6.47], "O59": [3.56, 11.35, 1.02], "O60": [9.51, 2.2, 5.16], "O62": [3.37, 10.11, 9.95], "O63": [5.18, 8.8, 2.61], "O64": [3.69, 2.95, 1.07], "O65": [8.87, 7.33, 4.7], "O66": [1.0, -0.49, 3.14], "O67": [8.78, 2.72, 7.91], "O69": [1.47, 1.5, 5.07], "O71": [6.19, 4.15, 11.43], "O72": [3.58, 6.57, 2.93], "O73": [3.57, 3.69, 6.4], "O74": [10.99, 7.67, 11.49], "O75": [9.46, 0.5, 2.3], "O76": [9.31, 9.9, -0.4], "O77": [9.95, 1.57, 10.07], "O78": [1.48, 0.78, 10.23], "O79": [10.78, 11.83, 7.55], "O81": [8.56, 4.76, 6.09], "O84": [10.35, 5.44, 10.18], "O85": [7.35, 0.79, 6.55], "O86": [9.3, 3.12, 0.93], "O87": [0.87, 10.07, 11.51], "O88": [0.29, 2.38, 8.07], "O90": [6.81, 0.67, 3.77], "O91": [5.92, 2.26, 8.83], "O93": [3.33, 10.82, 3.85], "O94": [7.58, 0.29, 9.52], "O95": [3.22, 8.38, 0.53], "O96": [5.55, 6.93, 0.74], "O98": [6.0, 1.49, 0.57], "O99": [0.65, 6.69, 3.13], "O100": [9.31, 4.92, 3.25], "O101": [3.13, 1.73, 8.37], "O104": [5.98, 3.26, 2.81], "C105": [2.19, 10.41, 3.49]}}, {"charge": "0", "unpaired_electrons": 1, "carriers": "on or beside the defect", "formation_energy_in_r2scan_ev": 6.51, "bonds_of_the_added_C": "O at 1.34, O at 1.36, O at 1.38 Å", "atoms_with_most_spin": [{"atom": "C105", "spin": 0.55}, {"atom": "O66", "spin": 0.11, "from_the_added_atom_angstrom": 1.3, "bonds": "C at 1.34, La at 2.49, La at 2.64, La at 3.02 Å"}, {"atom": "O57", "spin": 0.1, "from_the_added_atom_angstrom": 1.4, "bonds": "C at 1.38, Al at 1.79, La at 2.66 Å"}], "unpaired_electrons_tried_in_either_method": [1], "starts": {"HSE06": 1, "r²SCAN": 13}, "largest_force_ev_per_angstrom": 0.036, "relaxed_positions_of_atoms_that_moved_over_0.15_angstrom": {"Al4": [6.7, 5.82, 11.34], "Al9": [10.81, 9.39, 0.49], "Al10": [7.41, 11.35, 5.18], "Al11": [1.67, 2.19, 9.21], "Al12": [9.56, 5.62, 4.82], "Al13": [2.2, 3.63, 0.52], "Al14": [2.69, 10.06, 0.3], "Al15": [8.27, 2.88, 6.18], "Al18": [2.02, 5.72, 2.77], "Al19": [10.2, 1.64, 8.35], "Al20": [4.22, 7.6, 1.7], "La24": [4.26, 8.71, 4.77], "La25": [1.28, 10.44, 8.78], "La26": [11.07, 1.15, 0.57], "La30": [7.33, 6.78, 6.77], "La31": [9.08, 7.53, 9.96], "La32": [4.38, 3.94, 8.52], "La33": [3.53, 0.47, 6.32], "La34": [1.4, 3.65, 5.89], "La35": [4.23, 0.48, 10.29], "La36": [10.25, 4.81, 8.03], "La37": [11.16, 0.23, 5.37], "La38": [4.64, 4.93, 4.77], "La39": [2.51, 1.62, 2.95], "La40": [7.84, 2.43, 10.51], "La41": [8.59, 2.62, 3.02], "O42": [1.12, 5.36, 8.0], "O45": [6.89, 6.47, 9.73], "O46": [0.83, 8.19, 8.73], "O47": [1.75, 5.25, 1.05], "O48": [2.22, 3.62, 10.15], "O49": [6.72, 3.1, 5.34], "O51": [2.17, 10.67, 6.63], "O53": [5.87, 10.47, 5.56], "O54": [2.34, 4.31, 3.81], "O56": [4.27, 1.74, 4.42], "O57": [1.91, 9.2, 3.63], "O58": [7.91, 9.2, 6.46], "O59": [3.64, 11.44, 0.93], "O60": [9.56, 2.18, 5.14], "O62": [3.37, 10.1, 9.99], "O63": [5.18, 8.78, 2.61], "O64": [3.71, 3.0, 1.12], "O65": [8.86, 7.33, 4.7], "O66": [1.01, -0.37, 3.03], "O67": [8.83, 2.7, 7.89], "O69": [1.52, 1.48, 5.14], "O71": [6.21, 4.15, 11.42], "O72": [3.55, 6.58, 2.94], "O73": [3.54, 3.8, 6.44], "O74": [11.0, 7.68, 11.48], "O75": [9.4, 0.49, 2.23], "O76": [9.31, 9.89, -0.4], "O77": [9.97, 1.53, 10.06], "O78": [1.5, 0.8, 10.22], "O79": [10.88, 11.85, 7.52], "O81": [8.59, 4.77, 6.09], "O84": [10.32, 5.44, 10.19], "O85": [7.37, 0.76, 6.55], "O87": [0.87, 10.08, 11.5], "O88": [0.31, 2.42, 8.1], "O90": [6.78, 0.67, 3.78], "O91": [5.96, 2.28, 8.81], "O93": [3.42, 10.88, 3.68], "O94": [7.57, 0.28, 9.53], "O95": [3.22, 8.38, 0.52], "O96": [5.53, 6.9, 0.75], "O98": [6.01, 1.5, 0.56], "O99": [0.62, 6.72, 3.14], "O104": [6.02, 3.27, 2.81], "C105": [2.28, 10.42, 3.11]}}, {"charge": "−1", "unpaired_electrons": 0, "carriers": "on or beside the defect", "lowest_of_the_charges_tried_at_fermi_levels": "above 3.96 eV", "formation_energy_in_r2scan_ev": 9.05, "correction_included_in_hse06_ev": 0.1, "bonds_of_the_added_C": "O at 1.26, O at 1.34, Al at 2.12 Å", "other_minima": [{"uncorrected_energy_over_this_in_hse06_ev": 0.4, "unpaired_electrons": 0}], "unpaired_electrons_tried_in_either_method": [0, 2], "starts": {"HSE06": 2, "r²SCAN": 17}, "largest_force_ev_per_angstrom": 0.046, "relaxed_positions_of_atoms_that_moved_over_0.15_angstrom": {"Al13": [2.25, 3.58, 0.57], "Al14": [2.58, 9.99, 0.46], "Al17": [0.17, 8.26, 3.43], "La22": [0.81, 7.13, 6.81], "La24": [4.07, 9.01, 4.77], "La28": [1.6, 6.58, 10.23], "La32": [4.38, 3.97, 8.5], "La34": [1.22, 3.44, 5.8], "La37": [11.39, -0.02, 5.31], "La38": [4.29, 5.04, 4.78], "La39": [2.73, 1.5, 2.92], "O42": [0.77, 5.51, 8.4], "O45": [6.69, 6.56, 9.85], "O47": [1.55, 5.15, 1.01], "O52": [1.17, 2.42, 1.32], "O57": [1.7, 9.25, 3.4], "O59": [3.56, 11.46, 0.94], "O62": [3.37, 10.04, 10.11], "O64": [3.77, 3.25, 1.35], "O66": [0.95, -0.43, 2.76], "O69": [1.64, 1.32, 5.02], "O73": [3.12, 4.2, 6.6], "O75": [9.38, 0.43, 2.17], "O77": [10.07, 1.55, 10.02], "O78": [1.55, 0.77, 10.1], "O80": [11.02, 8.96, 5.11], "O93": [4.04, 11.28, 3.86], "O95": [3.08, 8.23, 0.48], "O98": [5.72, 1.41, 0.56], "C105": [1.8, 10.17, 2.43]}}]}